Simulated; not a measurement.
{"formula": "GaAlO3", "space_group": "C2/m", "property": "point defect", "of": {"defect": "Cr on Ga's site"}, "method": {"name": "r²SCAN supercell at one k-point, searched from several starting structures in PBEsol, corrected for its size, and set against HSE06's band edges, with the energies of the states that are stable or nearly so from a larger supercell of 190 atoms", "program": "VASP 6.6.1, with our DFT code for the band edges and the permittivity, and pydefect 0.10.1 for the correction", "known_error": "Twenty-nine levels of Ti to Cu, nearly all in tetrahedral semiconductors, were 0.2 eV from measured ones on average, but both in gaps of over 3.5 eV were 0.8 too high; formation energies were 0.5 eV off for Schottky and Frenkel pairs, nearly all in halides, and a like calculation of neutral oxygen vacancies was 0.8 eV off; those tests had no larger supercell."}, "notes": ["Charges from +3 to −1 were calculated, in a supercell of 100 atoms whose images lie 10.3 Å apart. There, at one mean-value k-point, away from Γ, VASP relaxed 32 defect structures with PBEsol, and then, with r²SCAN, the best at each charge that the defect held. A relaxation stops, often at its first step in the second functional, once it is predicted to gain under 4 meV more in the first or 8 meV in the second, and that gain is counted. One that runs out of steps may have up to 50 meV left. The size correction (after Kumagai and Oba) uses a static permittivity of 8.4 to 11.1 by axis.", "The remaining notes are on the crystal's structure and ground state.", "The gap in r²SCAN is typically 20 to 30% too narrow, by our tests."], "caution": "Some of these results are doubtful; see the notes after them.", "values": {"host_band_gap_eV": 5.14, "stable_charges": [3, 2, 1, 0, -1], "transition_levels": [{"charges": "+3/+2", "above_valence_band_eV": 0.17, "below_conduction_band_eV": 4.97}, {"charges": "+2/+1", "above_valence_band_eV": 1.0, "below_conduction_band_eV": 4.14}, {"charges": "+1/0", "above_valence_band_eV": 2.84, "below_conduction_band_eV": 2.3}, {"charges": "0/-1", "above_valence_band_eV": 4.6, "below_conduction_band_eV": 0.54}], "formation_energy_with_fermi_level_at_valence_band_top_eV": {"+3": -2.42, "+2": -2.25, "+1": -1.25, "0": 1.59, "-1": 6.18}, "formation_energy_with_fermi_level_in_mid_gap_eV": 1.32, "growth_for_these_energies": {"favours_the_defect": "most", "chemical_potentials_from_elements_at_0_K_eV": {"Cr": -4.44, "Ga": -3.57}, "in_equilibrium_with": ["solid Ga₂O₃ from the Materials Project", "solid Cr₂O₃ from the Materials Project"]}, "unpaired_electrons": {"+3": 0, "+2": 1, "+1": 2, "0": 3, "-1": 4}, "capture_of_a_carrier": {"charge_before": 0, "captures": "hole", "zero_phonon_line_eV": 2.84, "relaxation_energy_eV": 1.26, "mean_phonon_energy_meV": 76, "huang_rhys_factor": 16.6, "classical_barrier_to_nonradiative_capture_eV": 0.49, "emission_peak_if_radiative_eV": 1.58, "emission_width_at_300_K_eV": 0.77}}, "structure": {"cell": {"a": 12.003, "b": 2.954, "c": 5.724, "beta": 104.26}, "sites": [["Ga", "4i", 0.0915, 0, 0.2969], ["Al", "4i", 0.3399, 0, 0.1816], ["O", "4i", 0.1651, 0, 0.6174], ["O", "4i", 0.1751, 0, 0.0611], ["O", "4i", 0.4988, 0, 0.2409]], "relaxed_in": "r²SCAN", "starting_structure": "an ordered model of a disordered alloy, made by putting other elements into a structure from the Materials Project or the Crystallography Open Database and relaxing it with the learned potential PET-OMat"}, "ground_state": {"method": "r²SCAN", "program": "our DFT code", "energy_above_hull_meV_per_atom": 2, "magnetic_order": "none"}, "notes_on_the_results": {"notes": ["Aligned by the mean electrostatic potential, HSE06's valence-band top lies 0.88 eV below r²SCAN's, and its conduction-band bottom 0.28 eV above r²SCAN's, whose gap is 3.97 eV with the supercell's settings. Unless it is said below, a deep level stays put while those edges move, so its depth changes by that edge's shift.", "With r²SCAN, VASP also relaxed the states that are stable or nearly so in a larger supercell, of 190 atoms whose images lie 13.1 Å apart, and corrected them likewise. That changed their energies by −0.07 eV at +3, −0.02 eV at +2, −0.01 eV at +1, −0.02 eV at 0 and −0.04 eV at −1. The results include those changes, while the structures, the relaxation that follows a capture and any other state's energy are the first cell's. Counting from the valence-band top, the first cell alone gave (+3/+2) at 0.11 eV; (+2/+1) at 1.00 eV; (+1/0) at 2.85 eV; (0/−1) at 4.62 eV.", "At a charge of +3, it has 4 O at 1.66 Å, where Ga had 4 O at 1.83 to 1.87 Å. At a charge of +2, with one unpaired electron and 88% of the atoms' spin on one Cr, it has 4 O at 1.70 to 1.73 Å, where Ga had 4 O at 1.83 to 1.87 Å. At a charge of +1, with two unpaired electrons and 95% of the atoms' spin on one Cr, it has 4 O at 1.76 to 1.82 Å, where Ga had 4 O at 1.83 to 1.87 Å. At a charge of 0, with three unpaired electrons and 95% of the atoms' spin on one Cr, it has 4 O at 1.85 to 1.91 Å, where Ga had 4 O at 1.83 to 1.87 Å. At a charge of −1, with four unpaired electrons and 95% of the atoms' spin on one Cr, it has 4 O at 1.89 to 2.09 Å, where Ga had 4 O at 1.83 to 1.87 Å, and lies 0.3 Å off the site.", "These energies put the crystal 2 meV per atom above its competing phases of other formulas, which is within the functional's error, so it is taken as level with them, which narrows the chemical potentials' range or fixes them.", "At a charge of 0 the defect can capture a hole from the valence-band top, which frees 2.84 eV. The atoms then move, by 2.0 amu^½ Å in mass-weighted distance, and give 1.26 eV to phonons, so the emission peaks at 1.58 eV. Of that relaxation, 0.37 eV is the correction for the cell's size, mostly for the ions' polarisation beyond it. The motion and its forces are only those within the cell. By the forces that set off that motion, the phonons' mean energy is 76 meV, and so the Huang–Rhys factor is 17. That makes the band 0.73 eV wide at half its height in the cold, and 0.77 eV at 300 K. The two states' parabolas cross 0.49 eV up, which is the classical barrier to capture without light. Any error in HSE06's gap passes into these energies. Stiff modes rule the phonons' mean energy, so the Huang–Rhys factor is a lower bound. This isn't the light of a transition within Cr's own d or f shells, which wasn't calculated. The hole is taken from its band's edge, though by this method it first traps itself in this crystal, by 0.63 eV, which would lower the zero-phonon line by as much. In our tests in GaN, this method's emission peaks were 0.15 to 0.9 eV too low.", "At a charge of +1 and −1 at least one starting structure didn't settle, or rearranged the whole cell, and is left out. Where Cr has a partly filled d or f shell, its levels are less sure, since r²SCAN misplaces such a shell. That near the valence-band top, and at so high a charge, (+3/+2) may not lie in the gap at all, given the error of the correction for the cell's size.", "O₂ is taken as no richer than at 1000 K and 1 bar, and all else is at 0 K. With the Fermi level less than 1.25 eV above the valence-band top its energy is below zero, so it would form until it had pushed the Fermi level back.", "The size correction reaches 1.9 eV in the first supercell, so the energy at a charge of +3 is less sure. The level (+3/+2) lies inside r²SCAN's own valence band, and would leave the gap if it moved with that edge to HSE06's. By this method, the last hole at a charge of +3 is bound hardly more deeply, if at all, than one that traps itself in the perfect crystal, which gains 0.63 eV with its self-interaction avoided. So it may belong or pass to the host, and that charge may not be stable. Only the nearest neighbours are listed, so longer bonds may be left out. HSE06 often makes so wide a gap too narrow, by a few tenths of an eV or, in the widest, by over 2 eV, so levels may lie further from one edge or both than is given, and one just inside the true gap may be missed. The edges' error also passes into the formation energies of charged states, and of those with a shallow or localised carrier."]}, "run_times": {"this_property": ["Our DFT code, r²SCAN single point (10 atoms, 96 k-points): 6 s on 4 vCPUs (AMD EPYC).", "Our DFT code, HSE06 single point with band energies (10 atoms, 80 k-points, bands at 3 k-points): 32 s on 16 vCPUs (AMD EPYC).", "Our DFT code, r²SCAN single point with band energies (10 atoms, 200 k-points, bands at 4 k-points): 9 s on 4 vCPUs (AMD EPYC).", "Our DFT code, r²SCAN DFPT Γ-point phonons, permittivity and Born charges with their ground state (10 atoms, 96 k-points, further k-points of its own for the field's response): 14 s on 16 vCPUs (AMD EPYC).", "pydefect, finite-size charge corrections, 36 runs: 2 to 5 s each on 4 vCPUs, summing to 86 s.", "Its runs, timed or not, include those on the perfect crystal, and any on an element, but not those behind its hull of competing phases."]}}